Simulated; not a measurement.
{"formula": "EuCo2Si2", "space_group": "I4/mmm", "property": "relaxed structure and formation energy", "method": {"name": "r²SCAN", "program": "dft", "known_error": "On alloys and other crystals with few anions or none in our tests, it missed measured formation enthalpies by 0.05 eV per atom and volumes by 1.5% on average. Its competing phases and elements may have used one too. Put on one zero, their energies agreed within 0.13 meV per atom in nine of ten, but about one magnetic run in fifty ended in another state."}, "notes": ["A learned potential took the relaxation's first steps, and DFT finished it. No distortion of lower symmetry was looked for, except any that an order of spins or orbitals brings, so the crystal may be unstable against one.", "The hull is built from a list of measured and predicted phases of these elements, in the same method. Most of those were relaxed by a learned potential and then loosely by DFT, which in a few left the potential's cell as it was.", "In our tests the cohesive energies of 22 transition metals missed by 0.4 eV per atom on average, and a compound carries its elements' errors in proportion.", "The states at the Fermi level are averaged over about 0.1 eV.", "Our list of phases has no other structure of this formula, so none was compared.", "r²SCAN can choose the wrong magnetic order in a metal."], "caution": "Some of these results are doubtful; see the notes after them.", "structure": {"cell": {"a": 3.89, "c": 10.087}, "sites": [["Eu", "2a", 0, 0, 0], ["Co", "4d", 0, 0.5, 0.25], ["Si", "4e", 0, 0, 0.3636]], "relaxed_in": "r²SCAN", "before_relaxation": {"source": "a calculated one from the Materials Project", "space_group": "I4/mmm", "cell": {"a": 3.895, "c": 10.134}, "sites": [["Eu", "2a", 0, 0, 0], ["Co", "4d", 0, 0.5, 0.25], ["Si", "4e", 0, 0, 0.3625]]}}, "values": {"formation_energy_eV_per_atom": -0.575, "energy_above_hull_meV_per_atom": 0, "cohesive_energy_eV_per_atom": 4.77, "band_gap_eV": 0.0, "states_at_fermi_level_per_eV_per_atom": 0.68, "unenhanced_sommerfeld_coefficient_mJ_per_K2_per_mol_of_atoms": 1.6, "density_g_per_cm3": 7.09, "volume_Å3_per_atom": 15.26, "magnetic_order": "ferromagnetic", "kind_of_order_is_decided_in_this_method": false, "net_moment_μB_per_formula_unit": 6.89, "dimensions_of_bonding": 3, "is_polar": false, "nearest_neighbours_Å": {"Co–Si": 2.26, "Eu–Si": 3.08}, "neighbours": {"Eu": "8 Si at 3.08 Å and 8 Co at 3.18 Å [2 more Si at 3.67 Å]", "Co": "4 Si at 2.26 Å, 4 Co at 2.75 Å and 4 Eu at 3.18 Å", "Si": "4 Co at 2.26 Å, 1 Si at 2.75 Å and 4 Eu at 3.08 Å [1 more Eu at 3.67 Å]"}, "shortest_distances_of_other_pairs_Å": {"Eu–Eu": 3.89}, "lowest_mixture_of_other_formulas": [{"formula": "EuCo2Si3", "space_group": "Cmcm", "share_of_atoms": 0.462, "formation_energy_eV_per_atom": -0.567, "structure_is_by_analogy": true}, {"formula": "EuCoSi", "space_group": "P4/nmm", "share_of_atoms": 0.323, "formation_energy_eV_per_atom": -0.514, "structure_is_by_analogy": true}, {"formula": "EuCo9Si4", "space_group": "I4/mcm", "share_of_atoms": 0.215, "formation_energy_eV_per_atom": -0.338, "structure_is_by_analogy": true}], "energy_above_that_mixture_meV_per_atom": -74}, "measured": ["The measured Sommerfeld coefficient is 9.6 mJ/K² per mole of formula units, on a single crystal (quoted by Seiro et al., arXiv:1901.06826, 2019).", "Measured: Sommerfeld coefficient 1.92 mJ/(K² mol of atoms) (on a single crystal)."], "notes_on_the_results": {"notes": ["The formation energy is relative to distorted bcc Eu (antiferromagnetic in r²SCAN), ferromagnetic fcc Co (lower in r²SCAN than its usual form) and diamond Si.", "The relaxed crystal is itself among the listed phases, one from the Materials Project, and the Materials Project or the COD lists a sample in its space group.", "r²SCAN puts Eu's filled 4f levels too high, which narrows the gap of a compound of divalent Eu or closes it, and its volume can be 5% too small. It also binds trivalent Eu too weakly, by about 0.6 eV for each Eu atom beyond its usual error, in our test against measurement. r²SCAN puts the magnetic metals Cr, Fe and Co too low in energy beside many of their compounds, so one that has been made can seem unstable, most of all where that element is among its competing phases. In our tests, the formation energies of CoSb, Co₂P, Zr₂Co, HfCo₂, FeGe, FeSi and Cr₃Si lay about 0.1 to 0.2 eV per atom above measured ones, but those of Pt's alloys with Cr or Fe (CrPt₃, FePt, FePt₃ and Fe₃Pt) lay about as far below.", "The magnetic order is undecided, since the lowest states are too close to rank with confidence."]}, "run_times": {"relaxation_and_ground_state": ["r²SCAN single point, 6 runs (spin-polarised): from 5 s (5 atoms, 128 k-points) to 21 s (10 atoms, 288 k-points, light settings) on 4 vCPUs (AMD EPYC), summing to 72 s.", "r²SCAN single point, 3 runs (spin-polarised): from 11 s (20 atoms, 144 k-points, light settings) to 14 s (10 atoms, 600 k-points) on 16 vCPUs (AMD EPYC), summing to 38 s.", "r²SCAN relaxation (5 atoms, 512 k-points, spin-polarised, 6 steps): 11 s on 4 vCPUs (AMD EPYC).", "r²SCAN single point with band energies (5 atoms, 1,200 k-points, bands at 284 k-points, spin-polarised): 11 s on 16 vCPUs (AMD EPYC).", "Together these used 19 vCPU-minutes."]}}